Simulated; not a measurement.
{"formula": "Tl4ZnBr6", "space_group": "P4/mnc", "property": "electric field gradients and quadrupole couplings", "method": {"name": "r²SCAN+rVV10", "program": "dft", "known_error": "In our tests on 74 crystals, 83 quadrupole couplings of various elements lay typically 10% from the measured ones, and within 25% four times in five, though small ones can be far off."}, "notes": ["The gradients are for atoms at rest. Vzz is the tensor's principal value of largest size. A coupling is the size of eQVzz/h, for the isotope's tabulated quadrupole moment Q (Stone, IAEA, INDC(NDS)-0833, 2021). A site's number counts its element's sites in the structure's order.", "Spin–orbit coupling is left out, which can move the gradients at and beside Tl. In our tests it moved some heavy elements' by next to nothing, and Bi's in Bi₂Se₃ by over half.", "We haven't compared a gradient at Tl with measurement, so the known error doesn't cover it.", "The remaining notes are on the crystal's structure and ground state.", "Without spin–orbit coupling, the gap in r²SCAN+rVV10 of a halide of Tl or Pb is typically about 10% too narrow.", "With spin–orbit coupling a gap in r²SCAN+rVV10 is usually too narrow, so it needn't be nearer the real one than the gap without."], "values": {"sites": {"Tl": {"Vzz_1e21_V_per_m2": 5.89, "asymmetry": 0.56}, "Zn": {"Vzz_1e21_V_per_m2": -6.72, "asymmetry": 0.0, "isotope": "67Zn", "quadrupole_coupling_size_MHz": 19.8, "highest_NQR_line_MHz": 5.94}, "Br1": {"Vzz_1e21_V_per_m2": 17.4, "asymmetry": 0.0, "Vzz_axis": "along c (towards a neighbouring Zn)", "isotope": "79Br", "quadrupole_coupling_size_MHz": 130, "highest_NQR_line_MHz": 65.0}, "Br2": {"Vzz_1e21_V_per_m2": 4.78, "asymmetry": 0.06, "Vzz_axis": "at right angles to c (towards a neighbouring Zn)", "isotope": "79Br", "quadrupole_coupling_size_MHz": 35.7, "highest_NQR_line_MHz": 17.9}}}, "structure": {"cell": {"a": 8.593, "c": 9.03}, "sites": [["Tl", "8g", 0.1436, 0.6436, 0.25], ["Zn", "2a", 0, 0, 0], ["Br", "4e", 0, 0, 0.273], ["Br", "8h", 0.14, 0.2951, 0]], "relaxed_in": "r²SCAN+rVV10", "starting_structure": "a guess, made by putting other elements into another crystal's structure, and relaxing or resizing it with learned potentials"}, "ground_state": {"method": "r²SCAN+rVV10", "program": "dft", "energy_above_hull_meV_per_atom": 25, "magnetic_order": "none"}, "notes_on_the_results": {"notes": ["By Löwdin's projections, Br1's p orbital along the axis of Vzz holds 1.77 electrons, and the two across it 1.82 each on average; Br2's p orbital along the axis of Vzz holds 1.84 electrons, and the two across it 1.79 each on average. These counts move charge from anions to cations, so they compare only between sites with like neighbours, and to about 0.03 electron. In our tests an imbalance of under 0.2 electron followed the gradient poorly."]}, "run_times": {"this_property": ["r²SCAN+rVV10 single point with electric field gradients (22 atoms, 54 k-points): 62 s on 4 vCPUs (Intel Xeon).", "r²SCAN+rVV10 single point (22 atoms, 54 k-points): 92 s on 4 vCPUs (Intel Xeon).", "Together these used 10 vCPU-minutes."]}}